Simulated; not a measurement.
{"formula": "Ca4SnS5", "space_group": "I4/mmm", "property": "elastic stiffness", "method": {"name": "r²SCAN, from the stresses under strains of about 1% with the atoms relaxed, at 0 K", "program": "dft", "known_error": "In our tests of r²SCAN on semiconductors and insulators without moments, the bulk modulus was typically 6% from the measured one (167 crystals), and the shear modulus 4%, mostly too high (57)."}, "notes": ["The constants are the independent ones, in Voigt's notation, with x along a and y in the plane of a and b.", "The first three moduli are a polycrystal's, as Hill's means of Reuss's and Voigt's bounds, and they give the sound speeds and the Debye temperature. The hydrostatic bulk modulus is a single crystal's, in the limit of zero pressure. The minimum conductivity is Cahill's estimate of what vibrations alone would carry in the same solid fully disordered, at high temperature, and isn't the crystal's.", "An elastically stable crystal can still have unstable vibrations.", "The values leave out spin–orbit coupling."], "values": {"bulk_modulus_GPa": 60.7, "shear_modulus_GPa": 38.8, "young_modulus_GPa": 95.9, "poisson_ratio": 0.24, "elastically_stable": true, "elastic_constants_GPa": {"C11": 113, "C12": 46.8, "C13": 22.8, "C33": 135, "C44": 28.3, "C66": 57.8}, "density_g_per_cm3": 3.11, "hydrostatic_bulk_modulus_GPa": 60.7, "bulk_modulus_bounds_GPa": [60.7, 60.7], "shear_modulus_bounds_GPa": [36.8, 40.8], "universal_anisotropy_index": 0.55, "bulk_over_shear_modulus": 1.56, "young_moduli_along_x_y_z_GPa": [92.3, 92.3, 129], "linear_compressibilities_along_x_y_z_per_TPa": [5.47, 5.47, 5.55], "longitudinal_sound_speed_km_per_s": 6.01, "transverse_sound_speed_km_per_s": 3.53, "mean_sound_speed_km_per_s": 3.92, "debye_temperature_K": 407, "minimum_lattice_thermal_conductivity_W_per_m_K": 0.89}, "structure": {"cell": {"a": 4.046, "c": 28.675}, "sites": [["Ca", "4e", 0, 0, 0.2008], ["Ca", "4e", 0, 0, 0.3995], ["Sn", "2a", 0, 0, 0], ["S", "2b", 0, 0, 0.5], ["S", "4e", 0, 0, 0.1016], ["S", "4e", 0, 0, 0.2998]], "relaxed_in": "r²SCAN", "starting_structure": "a calculated one, made by putting other elements into a structure from the Materials Project or the Crystallography Open Database and relaxing it with the learned potential PET-OMat"}, "ground_state": {"method": "r²SCAN", "program": "dft", "energy_above_hull_meV_per_atom": 28, "magnetic_order": "none"}, "notes_on_the_results": {"notes": ["The remaining notes are on the crystal's structure and ground state.", "At its size, the gap in r²SCAN is typically 20 to 40% too narrow, by our tests, and can be under half the real one."]}, "run_times": {"this_property": ["r²SCAN relaxation in a fixed cell for the elastic constants, 2 runs (10 atoms, 81 k-points, 3 steps): 10 to 12 s each on 16 vCPUs (AMD EPYC).", "r²SCAN relaxation in a fixed cell for the elastic constants, 2 runs (10 atoms, 81 k-points, 2 steps): 12 to 14 s each on 4 vCPUs (AMD EPYC).", "Together these used 7.6 vCPU-minutes."]}}